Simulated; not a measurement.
{"guest": "Si", "face": "γ-TiAl(110)", "about": "Si in place of Al, from the face inwards. That bears on whether it gathers at the face of a growing film of TiAl, or is buried in it. The face was cut from the crystal with a = 2.81, c = 4.06 Å, with Al outermost. Its indices are those of the usual four-atom cell, whose a is √2 times that one. In r²SCAN+rVV10 a thinner clean slab has a lower magnetic state, which isn't used.", "method": "Plane-wave PAW DFT in VASP 6.6.1, with its usual datasets at 450 eV. rev-vdW-DF2 made the structures, from the proposals of the learned potential PET-MAD. RPBE, BEEF-vdW and r²SCAN+rVV10 are single points on those, with all lengths scaled to each one's own lattice. The face is an ideal one, in a small cell with no other defect, and energies are electronic unless they say otherwise. The slab is Al30Ti24, 11.2 Å thick with its lowest 18 atoms held, in a cell of 0.68 nm² by 24.7 Å. Its k-mesh is 3×3 for structures and 4×4 shifted for energies, which are extrapolated from a Gaussian smearing of 0.2 eV, and have a dipole correction. The slab's runs have no spin, and each state was tested for a magnet from one start in rev-vdW-DF2. Against rev-vdW-DF2's, lengths are +1.2% in RPBE, +0.4% in BEEF-vdW, +0.0% in r²SCAN+rVV10. The guest is counted from solid Si, and the atom that it replaces from solid Al, which needn't be in equilibrium with this compound.", "search": "One Al atom was replaced in each of 3 of its planes. At each site, PET-MAD relaxed 32 starts up to 1.5 Å off the site, and DFT the lowest one or two that stayed within 2.4 Å of it and left the other atoms on theirs. Any structure in which whole planes of the film had slid was set aside, even if lower, since these values are for the unfaulted film. The guest may be lower between the atoms, on top of the face, or where a neighbour has filled the site, none of which is sought here, and nor is any barrier.", "known_errors": ["Our check against measurements, mostly quoted ones, had only lone atoms in pure metals, with no halogen and only two on a lattice site. It added the interstitials' zero-point energies. For the deepest H's energy against the enthalpy of solution in the bulk, in 14 cases (H), rev-vdW-DF2 was off by a mean 0.11 eV (24% of their mean size), and by 21% in the changes between them, which met our mark. The first figure is 42% in RPBE, 52% in BEEF-vdW and 23% in r²SCAN+rVV10. For the face's state against the deepest, beside the enthalpy of segregation, in 15 cases (C, S, Si and H), rev-vdW-DF2 was off by a mean 0.29 eV (23% of their mean size), and by 56% in the changes between them, which missed our mark. The first figure is 25% in RPBE, 25% in BEEF-vdW and 30% in r²SCAN+rVV10. Those on a lattice site were off by 0.70 eV (50%) and 0.75 eV (79%), against measurements that we had marked beforehand as weak.", "In random samples, the differences between a case's states and tops moved by a mean 0.01 eV (1% of their mean size) and at most 0.10 eV, in 174 cases, with two more k-points each way in rev-vdW-DF2. Lone atoms' formation energies then moved by a mean 0.01 eV (1% of their mean size) and at most 0.14 eV, in 171 cases. The Bader charges' grid wasn't tested.", "Our DFT code, a second code with its own datasets, differed on the energies between states and tops by a mean 0.02 eV (1% of their mean size) and at most 0.14 eV, in 122 cases, and in r²SCAN+rVV10 by a mean 0.02 eV (1% of their mean size) and at most 0.15 eV, in 122 cases. It didn't repeat the formation energies.", "On lattice sites, a larger slab moved those differences in rev-vdW-DF2 by a mean 0.11 eV (13% of their mean size) and at most 0.53 eV, in 18 cases, and the formation energies by a mean 0.09 eV (5% of their mean size) and at most 0.59 eV, in 20 cases.", "Between the atoms, a larger slab moved those differences in rev-vdW-DF2 by a mean 0.08 eV (4% of their mean size) and at most 0.37 eV, in 9 cases, and the formation energies by a mean 0.05 eV (4% of their mean size) and at most 0.20 eV, in 9 cases.", "With three times the starts, on the same potential, 1 of 119 states and 1 of 15 tops were new or over 0.05 eV lower."], "sites": [{"site_under_the_outermost_atoms_Å": 0.0, "the_guest_lies": "in the site", "formation_energy_eV": {"rev-vdW-DF2": -0.4, "RPBE": -0.41, "BEEF-vdW": -0.4, "r²SCAN+rVV10": -0.44, "range": "0.04 eV, 10% of their mean size", "signs": "agree"}, "energy_over_that_at_5.5_Å_eV": {"rev-vdW-DF2": -0.01, "RPBE": -0.12, "BEEF-vdW": -0.08, "r²SCAN+rVV10": -0.08, "range": "0.11 eV, of values near zero", "signs": "too near zero to tell"}, "in_rev-vdW-DF2": {"move_off_the_site_Å": 0.23, "height_over_the_clean_face's_outermost_atoms_Å": -0.23, "nearest_neighbours_Å": {"Al": [2.56, 2.77, 2.77], "Ti": [2.67, 2.67, 2.67, 2.67]}, "bader_charge_e": -1.52, "largest_move_of_a_film_atom_Å": 0.05, "it_and_its_neighbours_Å": "Si 0.00 0.00 -0.23; Al 0.00 0.00 -2.79; Ti 2.35 -0.64 -1.31; Ti -2.35 0.64 -1.31; Ti -1.46 -1.97 -1.30; Ti 1.46 1.97 -1.30; Al -0.90 2.61 -0.01; Al 0.90 -2.61 -0.01"}}, {"site_under_the_outermost_atoms_Å": 2.7, "the_guest_lies": "in the site", "formation_energy_eV": {"rev-vdW-DF2": -0.33, "RPBE": -0.24, "BEEF-vdW": -0.27, "r²SCAN+rVV10": -0.29, "range": "0.09 eV, 32% of their mean size", "signs": "agree"}, "energy_over_that_at_5.5_Å_eV": {"rev-vdW-DF2": 0.06, "RPBE": 0.05, "BEEF-vdW": 0.05, "r²SCAN+rVV10": 0.08, "range": "0.03 eV, of values near zero", "signs": "agree"}, "in_rev-vdW-DF2": {"move_off_the_site_Å": 0.01, "height_over_the_clean_face's_outermost_atoms_Å": -2.74, "nearest_neighbours_Å": {"Al": [2.71, 2.82, 2.82, 2.82], "Ti": [2.79, 2.79, 2.8, 2.8, 2.8, 2.8, 2.81, 2.81]}, "bader_charge_e": -1.61, "largest_move_of_a_film_atom_Å": 0.07, "it_and_its_neighbours_Å": "Si 0.00 0.00 -2.74; Al 0.00 0.00 -0.03; Ti 2.33 -0.67 -1.36; Ti -2.33 0.67 -1.36; Ti -1.44 -1.97 -1.37; Ti 1.44 1.97 -1.36; Ti -2.33 0.66 -4.15; Ti 2.33 -0.66 -4.15; Ti 1.43 1.96 -4.15; Ti -1.43 -1.96 -4.16; Al -0.92 2.66 -2.75; Al 0.92 -2.66 -2.75; Al 0.00 0.00 -5.57"}}, {"site_under_the_outermost_atoms_Å": 5.5, "the_guest_lies": "in the site", "formation_energy_eV": {"rev-vdW-DF2": -0.38, "RPBE": -0.29, "BEEF-vdW": -0.32, "r²SCAN+rVV10": -0.36, "range": "0.09 eV, 27% of their mean size", "signs": "agree"}, "in_rev-vdW-DF2": {"move_off_the_site_Å": 0.02, "height_over_the_clean_face's_outermost_atoms_Å": -5.56, "nearest_neighbours_Å": {"Ti": [2.78, 2.79, 2.79, 2.79, 2.79, 2.79, 2.79, 2.8], "Al": [2.79, 2.81, 2.81, 2.81]}, "bader_charge_e": -1.63, "largest_move_of_a_film_atom_Å": 0.06, "it_and_its_neighbours_Å": "Si 0.00 0.00 -5.56; Ti 2.33 -0.66 -4.19; Ti -2.33 0.66 -4.19; Ti -2.34 0.66 -6.93; Ti -1.43 -1.96 -4.19; Ti 2.34 -0.66 -6.93; Ti 1.43 1.97 -4.19; Ti 1.44 1.96 -6.93; Al 0.00 0.00 -8.35; Ti -1.44 -1.97 -6.93; Al 0.00 0.00 -2.75; Al -0.92 2.66 -5.56; Al 0.92 -2.66 -5.56"}}], "run_times": ["rev-vdW-DF2 single points on a crystal at several volumes in VASP, 3 runs (1 to 2 atoms): 267 to 395 s each on 16 vCPUs (AMD EPYC, Intel Xeon).", "RPBE single points on a crystal at several volumes in VASP, 3 runs (1 to 2 atoms): 19 to 44 s each on 16 vCPUs (AMD EPYC).", "BEEF-vdW single points on a crystal at several volumes in VASP, 3 runs (1 to 2 atoms): 256 to 395 s each on 16 vCPUs (AMD EPYC, Intel Xeon).", "r²SCAN+rVV10 single points on a crystal at several volumes in VASP, 3 runs (1 to 2 atoms): 100 to 367 s each on 16 vCPUs (AMD EPYC).", "a search with the learned potential PET-MAD, 4 runs (54 atoms): 32 to 50 s each on 16 vCPUs (AMD EPYC, Intel Xeon).", "rev-vdW-DF2 relaxation of a slab in VASP, with the learned potential PET-MAD choosing the steps, 5 runs (54 atoms): 552 to 722 s each on 16 vCPUs (AMD EPYC, Intel Xeon).", "rev-vdW-DF2 single point on a slab in VASP, with Bader's charges by critic2, 4 runs (54 atoms): 443 to 758 s each on 16 vCPUs (AMD EPYC, Intel Xeon).", "RPBE, BEEF-vdW and r²SCAN+rVV10 single points on a slab in VASP, 4 runs (54 atoms): 2,292 to 3,100 s each on 16 vCPUs (AMD EPYC, Intel Xeon).", "rev-vdW-DF2 test for spin in VASP, 4 runs (54 atoms): 969 to 1,544 s each on 16 vCPUs (AMD EPYC, Intel Xeon)."]}